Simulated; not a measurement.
{"formula": "C3H10NI", "space_group": "P2_1/m", "property": "band gap", "method": {"name": "HSE06, without phonons or spin–orbit coupling, but for the values that name the coupling", "program": "dft", "known_error": "In our tests on crystals of molecules or rare-gas atoms, HSE06's gap was 2 to 4.6 eV narrower than our G₀W₀'s and 3.8 narrower than one measured band gap, though 0.3 above one edge of absorption."}, "notes": ["The change that spin–orbit coupling makes to the gap is from HSE06 made self-consistent with it."], "values": {"band_gap_eV": 5.78, "gap_type": "direct", "valence_top_at": "Γ", "conduction_bottom_at": "Γ", "least_direct_gap_eV": 5.78, "band_gap_with_spin_orbit_eV": 5.52, "least_direct_gap_with_spin_orbit_eV": 5.52}, "structure": {"cell": {"a": 5.461, "b": 8.118, "c": 6.973, "beta": 103.44}, "sites": [["C", "2e", 0.217, 0.25, 0.1285], ["C", "4f", 0.0967, 0.5988, 0.7387], ["H", "2e", 0.0921, 0.25, -0.0181], ["H", "2e", 0.1859, 0.25, 0.4149], ["H", "4f", 0.027, -0.0082, 0.2819], ["H", "4f", 0.205, 0.6035, 0.6259], ["H", "4f", 0.223, 0.5968, 0.8849], ["H", "4f", 0.3336, 0.1396, 0.1503], ["N", "2e", 0.0604, 0.25, 0.2767], ["I", "2e", 0.5389, 0.25, 0.7025]], "relaxed_in": "r²SCAN+rVV10", "starting_structure": "a measured one from the Crystallography Open Database"}, "ground_state": {"method": "r²SCAN+rVV10", "program": "dft", "energy_above_hull_meV_per_atom": 84, "band_gap_eV": 5.14, "band_gap_with_spin_orbit_eV": 4.9, "magnetic_order": "none"}, "run_times": {"this_property": ["HSE06 single point with band energies, 2 runs (30 atoms): 10 s (12 k-points, bands at 1 k-point) and 15 s (20 k-points, bands at 7 k-points) on 16 vCPUs (AMD EPYC).", "HSE06+SOC single point with band energies (30 atoms, 12 k-points, bands at 1 k-point): 30 s on 16 vCPUs (AMD EPYC).", "Together these used 15 vCPU-minutes."]}}